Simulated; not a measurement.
{"material": "amorphous In₁₈As₆Te₅₈Se₁₈", "family": "selector and phase-change alloys", "design": {"base": "Te", "second": "Se", "second_percent": 18, "third": "In", "third_percent": 18, "fourth": "As", "fourth_percent": 6}, "nominal_atomic_percent": {"As": 6.0, "In": 18.0, "Se": 18.0, "Te": 58.0}, "method": "One cell of this glass, which learned potentials quenched from the melt and DFT then relaxed. One cell's values scatter about the glass's. The melts were cooled under a load, which was chosen to bring six trial glasses near their measured densities. So fast a quench leaves more disorder than a real glass has, and the composition may really crystallise or unmix. VASP then calculated the cells in r²SCAN+rVV10 at one k-point, without spin. A cell counts as relaxed if no force is over 0.15 eV/Å. A learned potential proposes how the ions follow a strain or a field, and directions in which it slides are pinned. That can leave one cell's modulus a fifth too high. The moduli are Voigt's averages, an upper bound. Neighbours are counted within 0.4 Å of the sum of their covalent radii but not across four-membered rings, and their means are over the atoms. The mean bond length averages each kind of bond's median. The formation energy is from the elements' crystals and molecules, whose runs had their own cutoff and k-meshes, with no correction. The electrons' responses are plain r²SCAN's. The spectrum is of independent electrons on a finer mesh, with the empty bands raised by HSE06's shift. Tauc's line is fitted where α is 100,000 to 400,000 per cm. The index is at 1550 nm, from that spectrum alone. The index leaves out the defects' absorption, below the Tauc gap or under 0.25 eV in r²SCAN. A nearly gapless cell's index can be a fifth from the others'.", "check_against_measurements": {"summary": "Against measurements on chalcogenide films and glasses, this method's mean error, and its root-mean-square error in a change, were: density 3% low and 4% (32 cases, and 1 with no value); Young's modulus 14% low and 20% (32 cases); index 7% high and 11% (18 cases); dielectric constant κ 4% high and 24% (8 cases, and 2 with no value); Tauc gap 22% low and 29% (27 cases). Over amorphous materials of all sorts, they were 1% high and 2% for 50 bond lengths, and 1% high and 13% for 53 coordination numbers. Between like materials the Tauc gap did no better than predicting no change. There were too few cases to judge dielectric constant κ. No formation energy or thermal conductivity was compared.", "properties": {"density": {"bar": "met", "least_change_taken_as_resolved": "10%"}, "Young's modulus": {"bar": "missed, with an error in a change of 20%, against a bar of 13% and 44% for predicting no change", "least_change_taken_as_resolved": "22%"}, "refractive index": {"bar": "missed, with an error in a change of 11%, against a bar of 3.5% and 22% for predicting no change", "least_change_taken_as_resolved": "13%"}, "mean bond length": {"bar": "missed, with an error in a change of 2.7% among films, against a bar of 2% and 22% for predicting no change", "least_change_taken_as_resolved": "4%"}, "mean coordination number": {"bar": "missed, with an error in a change of 13% (15% among films), against a bar of 10% and 69% for predicting no change", "least_change_taken_as_resolved": "17%"}}, "failed": {"Tauc gap, between like materials": "an error in a change of 29%, against a bar of 9% and 24% for predicting no change"}}, "atoms_in_the_cell": {"As": 6, "In": 18, "Se": 18, "Te": 58}, "density_g_per_cm3": 5.656, "youngs_modulus_gpa": 23.014, "mean_coordination": 2.82, "mean_bond_length_angstrom": 2.757, "formation_energy_ev_per_atom": -0.143, "bulk_modulus_gpa": 19.958, "shear_modulus_gpa": 8.799, "failures": [], "structure_from_the_learned_potential": {"cubic_cell_side_angstrom": 14.804, "positions_angstrom": {"As": [[13.071, 11.643, 4.672], [2.377, 8.548, 7.773], [6.143, 1.592, 7.594], [0.524, 8.009, 6.186], [10.097, 2.101, 2.054], [1.235, 13.906, 0.248]], "In": [[11.506, 7.884, 1.372], [6.215, 1.621, 0.831], [7.801, 3.886, 4.886], [14.71, 5.739, 2.566], [14.643, 9.204, 2.147], [7.944, 12.169, 7.134], [13.99, 11.904, 8.349], [14.659, 7.254, 13.967], [9.495, 8.771, 8.561], [10.426, 9.056, 12.645], [5.214, 9.931, 5.74], [9.433, 9.597, 4.741], [1.752, 10.385, 11.757], [8.446, 10.579, 0.691], [4.315, 11.518, 9.22], [2.761, 6.669, 11.388], [4.775, 9.463, 13.694], [8.286, 11.622, 11.851]], "Se": [[13.608, 9.563, 7.172], [13.098, 7.611, 3.622], [9.897, 7.084, 5.087], [1.549, 7.432, 1.226], [6.478, 10.337, 8.154], [10.238, 10.787, 7.005], [4.083, 9.535, 10.878], [8.082, 6.836, 7.482], [2.39, 10.54, 14.289], [0.517, 8.08, 11.496], [6.443, 11.493, 13.658], [8.411, 9.157, 10.912], [13.378, 13.399, 6.272], [13.218, 9.455, 14.753], [10.184, 11.57, 13.654], [7.989, 1.926, 3.143], [10.515, 10.169, 2.483], [7.284, 11.058, 4.58]], "Te": [[3.757, 0.47, 8.063], [14.379, 1.516, 8.208], [4.041, 3.202, 11.078], [9.961, 2.27, 12.693], [8.004, 13.181, 2.179], [9.11, 3.746, 7.409], [12.351, 14.751, 13.113], [0.223, 2.855, 2.655], [4.753, 6.743, 13.303], [5.261, 3.436, 5.993], [4.204, 5.946, 3.456], [13.152, 2.334, 4.631], [7.786, 5.406, 11.279], [4.264, 13.881, 5.042], [8.21, 13.604, 9.892], [4.248, 1.176, 13.456], [6.751, 4.342, 0.348], [12.68, 13.25, 2.591], [7.197, 14.559, 5.857], [1.282, 1.596, 14.204], [8.996, 7.715, 14.673], [8.355, 6.089, 3.26], [11.711, 12.436, 10.053], [12.732, 5.511, 0.3], [12.205, 7.745, 9.232], [13.346, 1.691, 0.317], [8.3, 14.759, 14.707], [11.576, 0.989, 9.495], [5.439, 13.888, 10.332], [14.122, 12.702, 13.712], [1.442, 4.782, 13.205], [0.041, 5.718, 7.536], [3.949, 10.079, 2.924], [11.12, 3.956, 3.681], [0.717, 11.328, 3.679], [4.433, 7.367, 6.59], [4.301, 12.817, 2.416], [3.413, 13.243, 13.689], [14.202, 4.017, 11.459], [1.262, 12.637, 10.16], [3.662, 4.142, 1.389], [1.432, 14.434, 4.776], [6.77, 2.879, 10.886], [12.017, 5.173, 7.585], [1.83, 5.54, 4.888], [12.655, 10.054, 11.094], [10.392, 1.28, 6.986], [9.527, 3.992, 0.065], [10.302, 14.02, 3.663], [11.141, 3.779, 10.377], [1.892, 1.888, 6.334], [0.547, 1.542, 10.813], [3.065, 5.051, 9.128], [2.776, 11.054, 6.859], [11.665, 6.472, 11.751], [4.102, 1.724, 2.721], [6.238, 6.554, 9.282], [6.123, 8.925, 1.619]]}}, "structure_relaxed_by_dft": {"cubic_cell_side_angstrom": 14.931, "positions_angstrom": {"As": [[13.208, 11.707, 4.645], [2.511, 8.751, 7.83], [6.151, 1.427, 7.783], [0.594, 8.346, 6.256], [10.366, 2.423, 2.236], [1.359, 14.087, 0.09]], "In": [[11.465, 7.967, 1.45], [6.476, 1.985, 1.737], [7.82, 4.201, 5.183], [0.208, 5.908, 2.741], [14.722, 9.274, 2.09], [8.104, 12.309, 7.267], [14.287, 12.17, 8.319], [14.495, 7.298, 13.953], [9.565, 8.869, 8.736], [10.751, 9.149, 12.889], [5.388, 9.934, 5.838], [9.607, 9.779, 4.879], [1.836, 10.598, 11.803], [8.468, 10.653, 0.679], [4.601, 11.552, 9.324], [2.54, 6.668, 11.419], [4.791, 9.497, 13.75], [8.433, 11.606, 12.008]], "Se": [[13.868, 9.802, 7.193], [13.241, 7.593, 3.564], [9.987, 7.267, 5.35], [1.443, 7.518, 1.005], [6.737, 10.365, 8.276], [10.41, 10.912, 7.177], [4.109, 9.574, 10.916], [7.967, 6.935, 7.757], [2.554, 10.889, 14.314], [0.497, 8.334, 11.598], [6.502, 11.51, 13.733], [8.642, 9.138, 11.177], [13.484, 13.544, 6.192], [13.187, 9.52, 14.881], [10.287, 11.696, 13.878], [8.387, 2.048, 3.588], [10.589, 10.266, 2.545], [7.397, 11.168, 4.687]], "Te": [[3.727, 0.323, 8.117], [14.505, 1.284, 8.192], [4.477, 2.881, 11.072], [9.515, 1.111, 13.596], [7.995, 13.153, 2.372], [9.276, 4.311, 7.716], [12.719, 14.677, 12.83], [0.04, 3.114, 2.283], [4.63, 6.746, 13.256], [5.339, 3.284, 6.103], [4.281, 5.968, 3.318], [13.404, 2.854, 4.562], [8.04, 5.44, 11.46], [4.282, 13.997, 4.619], [8.354, 13.651, 10.095], [4.207, 1.636, 13.572], [6.769, 4.38, 0.365], [12.817, 13.308, 2.533], [7.337, 14.721, 6.065], [1.064, 1.627, 14.167], [8.99, 7.83, 14.804], [8.423, 6.366, 3.518], [11.964, 12.613, 10.118], [12.43, 5.565, 0.196], [12.059, 7.621, 9.439], [13.282, 1.648, 14.926], [7.383, 14.763, 0.089], [11.515, 0.74, 8.946], [5.569, 13.95, 10.459], [14.384, 12.711, 13.773], [1.049, 4.813, 13.127], [0.126, 5.978, 7.54], [4.008, 9.952, 3.005], [11.226, 4.394, 3.73], [0.771, 11.267, 3.755], [4.519, 7.437, 6.725], [4.339, 12.653, 2.205], [3.54, 13.725, 13.574], [14.03, 3.929, 11.317], [1.381, 12.872, 10.176], [3.687, 4.333, 1.129], [1.442, 14.4, 4.774], [7.218, 2.859, 10.877], [11.989, 5.197, 7.898], [2.015, 5.512, 4.907], [12.824, 10.215, 11.141], [10.772, 2.058, 6.618], [9.518, 3.688, 14.833], [10.437, 14.1, 3.545], [11.165, 2.45, 11.08], [2.001, 1.724, 6.337], [0.417, 1.478, 10.859], [2.512, 5.366, 8.903], [3.053, 11.245, 6.934], [11.924, 6.437, 12.294], [3.831, 1.832, 2.481], [6.272, 6.627, 9.702], [6.186, 8.931, 1.556]]}}, "run_times": ["melt and quench on a learned NEP in LAMMPS, and an anneal on PET-MAD-S 1.6, 6 runs (100 atoms): 723 to 1,021 s each on 4 vCPUs (AMD EPYC, Intel Xeon).", "r²SCAN+rVV10 relaxation in VASP, 6 runs (100 atoms): 1,138 to 2,598 s each on 16 vCPUs (AMD EPYC, Intel Xeon).", "r²SCAN response to a field in VASP, 4 runs (100 atoms): 1,973 to 4,988 s each on 16 vCPUs (AMD EPYC, Intel Xeon).", "r²SCAN+rVV10 force constants in VASP, 4 runs (100 atoms): 572 to 1,385 s each on 16 vCPUs (AMD EPYC, Intel Xeon).", "r²SCAN+rVV10 elastic constants in VASP, 6 runs (100 atoms): 957 to 1,711 s each on 16 vCPUs (AMD EPYC, Intel Xeon).", "HSE06 levels in VASP, 4 runs (100 atoms): 207 to 286 s each on 16 vCPUs (Intel Xeon).", "r²SCAN optical spectrum in VASP, 4 runs (100 atoms): 775 to 1,187 s each on 16 vCPUs (AMD EPYC)."]}